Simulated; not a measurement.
{"formula": "SrIrSbO6", "space_group": "P-31c", "property": "relaxed structure and formation energy", "method": {"name": "r²SCAN", "program": "dft", "known_error": "On oxides and halides in our tests, it missed measured formation enthalpies by 0.07 eV per atom and volumes by 1% on average. Its competing phases and elements may have used one too. Put on one zero, their energies agreed within 0.13 meV per atom in nine of ten, but about one magnetic run in fifty ended in another state."}, "notes": ["A learned potential took the relaxation's first steps, and DFT finished it. No distortion of lower symmetry was looked for, except any that an order of spins or orbitals brings, so the crystal may be unstable against one.", "The values with spin–orbit coupling rest on a further run, with no atom moved and the spins started along c. All the others leave it out.", "The hull is built from a list of measured and predicted phases of these elements, in the same method. Most of those were relaxed by a learned potential and then loosely by DFT, which in a few left the potential's cell as it was.", "In our tests the cohesive energies of 22 transition metals missed by 0.4 eV per atom on average, and a compound carries its elements' errors in proportion.", "The formation energy is relative to fcc Sr (ferromagnetic in r²SCAN, unlike the real metal; the moments lower that metal by about 8 meV per Sr atom), fcc Ir, rhombohedral Sb and O₂ molecules.", "Our list of phases has no other structure of this formula, so none was compared.", "With spin–orbit coupling a gap in r²SCAN is usually too narrow, so it needn't be nearer the real one than the gap without.", "The magnetic orders were compared without spin–orbit coupling, which is strong on Ir, and can change which is lowest.", "r²SCAN can choose the wrong magnetic order, or give one to a crystal that really has none."], "caution": "Some of these results are doubtful; see the notes after them.", "values": {"formation_energy_eV_per_atom": -1.714, "energy_above_hull_meV_per_atom": 34, "cohesive_energy_eV_per_atom": 4.88, "band_gap_eV": 0.26, "gap_is_direct": false, "least_direct_gap_eV": 0.35, "density_g_per_cm3": 6.4, "volume_Å3_per_atom": 14.34, "magnetic_order": "antiferromagnetic", "kind_of_order_is_decided_in_this_method": false, "net_moment_μB_per_formula_unit": 0.0, "formation_energy_with_spin_orbit_eV_per_atom": -1.717, "band_gap_with_spin_orbit_eV": 0.0, "dimensions_of_bonding": 3, "is_polar": false, "nearest_neighbours_Å": {"Ir–O": 1.97, "Sb–O": 2.0, "Sr–O": 2.55}, "neighbours": {"Sr": "6 O at 2.55 Å [SrO₆ octahedron, angles 85 to 95°]", "Ir": "6 O at 1.97 Å [IrO₆ octahedron, angles 80 to 96°]", "Sb": "6 O at 2.00 Å [SbO₆ octahedron, angles 79 to 96°]", "O": "1 Ir at 1.97 Å, 1 Sb at 2.00 Å (Ir–O–Sb 100°) and 1 Sr at 2.55 Å"}, "shortest_distances_of_other_pairs_Å": {"Ir–Sb": 3.04}, "lowest_mixture_of_other_formulas": [{"formula": "SrSb2O6", "space_group": "P-31m", "share_of_atoms": 0.5, "formation_energy_eV_per_atom": -2.081, "structure_is_from": "the Materials Project"}, {"formula": "Sr4Ir6O19", "space_group": "I23", "share_of_atoms": 0.403, "formation_energy_eV_per_atom": -1.56, "structure_is_from": "Alexandria"}, {"formula": "IrO2", "space_group": "P4_2/mnm", "share_of_atoms": 0.083, "formation_energy_eV_per_atom": -0.949, "structure_is_from": "the Materials Project"}, {"formula": "O2", "space_group": "C2/m", "share_of_atoms": 0.014, "formation_energy_eV_per_atom": -0.028, "structure_is_from": "the Materials Project"}], "energy_above_that_mixture_meV_per_atom": 34}, "structure": {"cell": {"a": 5.274, "c": 10.719}, "sites": [["Sr", "2b", 0, 0, 0], ["Ir", "2c", "1/3", "2/3", 0.25], ["Sb", "2d", "2/3", "1/3", 0.25], ["O", "12i", 0.0047, 0.3797, 0.148]], "relaxed_in": "r²SCAN", "before_relaxation": {"source": "a calculated one from the Alexandria database", "space_group": "P-31c", "cell": {"a": 5.339, "c": 10.826}, "sites": [["Sr", "2b", 0, 0, 0], ["Ir", "2c", "1/3", "2/3", 0.25], ["Sb", "2d", "2/3", "1/3", 0.25], ["O", "12i", 0.0064, 0.3759, 0.1485]]}}, "notes_on_the_results": {"notes": ["Through its 6 O, Sr shares corners with 6 Ir and 6 Sb. Through its 6 O, Ir shares edges with 3 Sb, and corners with 6 Sr. Through its 6 O, Sb shares edges with 3 Ir, and corners with 6 Sr.", "The magnetic order is undecided, since the lowest states are too close to rank with confidence.", "The band gap is indirect, from a point near k = (0.66, −0.32, 0.36) to a point near k = (0.4, −0.2, 0.4). The least direct gap lies at a point near k = (0.6, −0.3, 0.47). Here k is in the reciprocal axes of the conventional cell.", "With spin–orbit coupling any gap is at most 0.03 eV.", "Without a U, the gap in r²SCAN of a compound with moments on an open d shell can be several times too narrow.", "By the formula's charges, its Ir has four 5d electrons, and in an octahedron spin–orbit coupling usually leaves such an ion with no moment (J = 0). So the real crystal may well have no moments on Ir, and no order of them. In our tests K₂OsBr₆ and Ba₂YIrO₆ kept their moments even with the coupling, though both are really non-magnetic (Warzanowski et al., doi:10.1103/PhysRevB.108.125120, 2023; and Hammerath et al., arXiv:1707.06027, 2017)."]}, "run_times": {"relaxation_and_ground_state": ["The learned potential PET-MAD, first guess at the structure, which DFT may not use (18 atoms): 14 s on 4 vCPUs (AMD EPYC).", "r²SCAN single point, 6 runs (18 atoms): from 7 s (75 k-points, light settings) to 20 s (75 k-points, spin-polarised, light settings) on 4 vCPUs (AMD EPYC), summing to 78 s.", "r²SCAN single point, 7 runs (spin-polarised): from 11 s (18 atoms, 196 k-points) to 22 s (36 atoms, 48 k-points, light settings) on 16 vCPUs (AMD EPYC), summing to 1.9 min.", "r²SCAN relaxation (18 atoms, 196 k-points, spin-polarised, 6 steps): 23 s on 16 vCPUs (AMD EPYC).", "r²SCAN single point with band energies, 4 runs (18 atoms, spin-polarised): from 16 s (75 k-points, bands at 15 k-points) to 28 s (196 k-points, bands at 71 k-points) on 16 vCPUs (AMD EPYC), summing to 83 s.", "r²SCAN+SOC single point with band energies (18 atoms, 75 k-points, bands at 15 k-points): 83 s on 16 vCPUs (AMD EPYC).", "Together these used 86 vCPU-minutes."]}}